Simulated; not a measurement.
{"material": "amorphous As₃₁Sb₂₆S₂₅Se₁₈", "family": "infrared chalcogenide glasses", "design": {"base": "S", "second": "As", "second_percent": 31, "third": "Se", "third_percent": 18, "fourth": "Sb", "fourth_percent": 26}, "nominal_atomic_percent": {"As": 31.0, "S": 25.0, "Sb": 26.0, "Se": 18.0}, "method": "One cell of this glass, which learned potentials quenched from the melt and DFT then relaxed. One cell's values scatter about the glass's. The melts were cooled under a load, which was chosen to bring six trial glasses near their measured densities. So fast a quench leaves more disorder than a real glass has, and the composition may really crystallise or unmix. VASP then calculated the cells in r²SCAN+rVV10 at one k-point, without spin. A cell counts as relaxed if no force is over 0.15 eV/Å. A learned potential proposes how the ions follow a strain or a field, and directions in which it slides are pinned. That can leave one cell's modulus a fifth too high. The moduli are Voigt's averages, an upper bound. Neighbours are counted within 0.4 Å of the sum of their covalent radii but not across four-membered rings, and their means are over the atoms. The mean bond length averages each kind of bond's median. The formation energy is from the elements' crystals and molecules, whose runs had their own cutoff and k-meshes, with no correction. The electrons' responses are plain r²SCAN's. The spectrum is of independent electrons on a finer mesh, with the empty bands raised by HSE06's shift. Tauc's line is fitted where α is 100,000 to 400,000 per cm. The index is at 1550 nm, from that spectrum alone. The index leaves out the defects' absorption, below the Tauc gap or under 0.25 eV in r²SCAN. A nearly gapless cell's index can be a fifth from the others'.", "check_against_measurements": {"summary": "Against measurements on chalcogenide films and glasses, this method's mean error, and its root-mean-square error in a change, were: density 3% low and 4% (32 cases, and 1 with no value); Young's modulus 14% low and 20% (32 cases); index 7% high and 11% (18 cases); dielectric constant κ 4% high and 24% (8 cases, and 2 with no value); Tauc gap 22% low and 29% (27 cases). Over amorphous materials of all sorts, they were 1% high and 2% for 50 bond lengths, and 1% high and 13% for 53 coordination numbers. Between like materials the Tauc gap did no better than predicting no change. There were too few cases to judge dielectric constant κ. No formation energy or thermal conductivity was compared.", "properties": {"density": {"bar": "met", "least_change_taken_as_resolved": "10%"}, "Young's modulus": {"bar": "missed, with an error in a change of 20%, against a bar of 13% and 44% for predicting no change", "least_change_taken_as_resolved": "22%"}, "refractive index": {"bar": "missed, with an error in a change of 11%, against a bar of 3.5% and 22% for predicting no change", "least_change_taken_as_resolved": "13%"}, "mean bond length": {"bar": "missed, with an error in a change of 2.7% among films, against a bar of 2% and 22% for predicting no change", "least_change_taken_as_resolved": "4%"}, "mean coordination number": {"bar": "missed, with an error in a change of 13% (15% among films), against a bar of 10% and 69% for predicting no change", "least_change_taken_as_resolved": "17%"}}, "failed": {"Tauc gap, between like materials": "an error in a change of 29%, against a bar of 9% and 24% for predicting no change"}}, "atoms_in_the_cell": {"As": 32, "S": 25, "Sb": 26, "Se": 18}, "density_g_per_cm3": 4.527, "youngs_modulus_gpa": 20.12, "mean_coordination": 2.614, "mean_bond_length_angstrom": 2.519, "formation_energy_ev_per_atom": -0.061, "refractive_index": 3.265, "tauc_gap_ev": 1.169, "bulk_modulus_gpa": 15.716, "shear_modulus_gpa": 7.819, "hse06_gap_between_levels_at_gamma_ev": 0.681, "failures": ["It gave no response to a field. Its ε∞ was very uneven or far too large, as a level in the gap can make it, and is left out."], "structure_from_the_learned_potential": {"cubic_cell_side_angstrom": 14.12, "positions_angstrom": {"As": [[0.104, 9.078, 8.687], [1.17, 1.356, 2.695], [5.483, 14.091, 12.234], [10.979, 12.729, 7.899], [12.101, 7.832, 8.654], [13.211, 8.367, 5.069], [1.059, 13.704, 4.431], [8.674, 4.929, 6.284], [5.806, 10.121, 7.118], [3.807, 3.743, 2.699], [12.427, 2.279, 6.654], [4.371, 11.911, 11.757], [9.993, 13.712, 5.841], [12.884, 8.858, 1.438], [11.19, 1.602, 10.058], [13.361, 1.552, 8.843], [5.911, 10.623, 10.35], [12.816, 12.836, 1.454], [13.356, 13.416, 7.734], [9.867, 10.289, 10.098], [12.189, 2.921, 11.866], [10.246, 3.108, 13.429], [9.987, 1.847, 6.809], [6.123, 14.107, 6.858], [1.349, 8.522, 4.126], [11.739, 8.865, 10.903], [11.793, 9.626, 3.503], [7.963, 12.478, 6.576], [1.807, 12.043, 11.996], [13.088, 5.596, 9.027], [9.649, 3.204, 4.764], [12.966, 0.139, 5.446]], "S": [[5.082, 4.012, 13.258], [3.015, 7.891, 0.967], [8.367, 8.594, 9.955], [0.365, 5.639, 1.975], [4.249, 1.209, 1.452], [10.664, 1.06, 0.164], [11.211, 10.695, 6.895], [7.207, 5.771, 4.863], [0.781, 6.644, 12.393], [9.697, 5.029, 9.591], [3.71, 5.825, 3.754], [8.038, 13.36, 9.662], [8.187, 6.082, 12.766], [2.405, 0.83, 7.311], [10.614, 6.064, 2.456], [7.509, 11.78, 4.48], [6.256, 6.716, 8.482], [3.585, 10.997, 2.931], [10.522, 6.313, 6.088], [7.594, 13.874, 1.519], [0.005, 12.074, 3.217], [2.361, 6.672, 7.095], [4.98, 3.574, 7.576], [2.07, 12.999, 14.036], [2.291, 2.725, 4.074]], "Sb": [[2.468, 8.416, 12.761], [13.02, 3.931, 1.04], [5.066, 5.923, 6.376], [9.714, 0.73, 2.441], [3.529, 13.549, 8.957], [11.566, 5.409, 11.187], [3.109, 10.314, 5.204], [6.396, 9.096, 12.484], [11.961, 4.6, 4.946], [6.342, 2.029, 0.197], [3.159, 0.989, 13.333], [7.813, 8.344, 7.556], [9.62, 8.01, 3.646], [4.101, 9.198, 8.97], [7.61, 4.683, 10.829], [10.828, 7.43, 0.339], [1.697, 9.854, 1.762], [13.629, 10.56, 6.523], [2.564, 3.345, 7.661], [9.002, 13.479, 11.968], [2.368, 4.913, 0.619], [6.03, 13.45, 3.396], [1.535, 5.932, 4.922], [1.405, 6.238, 9.966], [6.434, 5.643, 0.367], [7.297, 1.434, 8.864]], "Se": [[4.945, 10.912, 13.826], [6.572, 1.371, 4.932], [8.909, 8.89, 1.224], [1.641, 14.094, 10.766], [12.978, 2.165, 2.997], [2.124, 3.705, 10.206], [9.186, 10.887, 12.337], [12.83, 10.861, 0.063], [7.548, 3.696, 1.782], [0.87, 2.924, 13.816], [13.348, 10.583, 10.347], [11.511, 13.646, 11.246], [5.138, 1.596, 10.494], [8.396, 2.435, 11.977], [2.345, 11.19, 8.658], [10.62, 12.435, 2.3], [5.206, 8.719, 5.223], [4.602, 7.17, 11.98]]}}, "structure_relaxed_by_dft": {"cubic_cell_side_angstrom": 14.188, "positions_angstrom": {"As": [[0.223, 9.256, 8.583], [1.346, 1.178, 2.896], [5.609, 14.184, 12.4], [11.162, 12.743, 8.037], [12.308, 7.929, 8.498], [13.017, 8.531, 4.88], [1.274, 13.46, 4.508], [8.381, 4.799, 6.469], [5.607, 10.087, 7.044], [3.835, 3.729, 2.795], [12.187, 2.149, 6.516], [4.424, 12.037, 11.795], [10.079, 13.669, 5.963], [12.637, 9.184, 1.241], [11.22, 1.68, 10.076], [13.282, 1.778, 8.683], [5.901, 10.754, 10.297], [13.118, 13.11, 1.483], [13.549, 13.528, 7.992], [9.956, 10.326, 10.009], [12.314, 3.036, 11.813], [10.423, 3.247, 13.455], [9.806, 1.735, 6.893], [6.205, 13.941, 7.076], [1.001, 8.419, 3.745], [11.879, 8.938, 10.754], [11.661, 9.927, 3.365], [8.109, 12.372, 6.732], [1.85, 12.138, 12.202], [13.187, 5.636, 8.963], [9.35, 3.139, 4.91], [13.229, 13.634, 5.578]], "S": [[5.218, 4.005, 13.324], [3.122, 7.815, 0.881], [8.443, 8.629, 9.869], [0.363, 5.611, 1.921], [4.399, 1.272, 1.524], [10.941, 1.233, 0.168], [11.381, 10.742, 7.0], [6.832, 5.45, 4.994], [0.969, 6.541, 12.333], [9.752, 5.009, 9.547], [3.591, 5.796, 3.906], [8.171, 13.399, 9.837], [8.283, 6.098, 12.684], [2.459, 0.866, 7.493], [10.285, 6.565, 2.045], [7.56, 11.66, 4.658], [6.35, 6.727, 8.499], [3.557, 10.736, 3.172], [10.125, 6.261, 6.123], [7.906, 0.027, 1.747], [0.296, 12.022, 3.0], [1.886, 7.395, 6.774], [5.233, 3.41, 7.831], [2.228, 13.102, 0.016], [2.468, 2.599, 4.227]], "Sb": [[2.65, 8.334, 12.733], [13.076, 3.757, 1.282], [4.966, 5.934, 6.558], [10.096, 1.071, 2.486], [3.498, 13.689, 9.233], [11.624, 5.503, 11.098], [2.641, 9.726, 5.389], [6.5, 9.172, 12.376], [11.675, 4.507, 5.189], [6.511, 2.074, 0.28], [3.279, 1.047, 13.482], [7.732, 8.47, 7.49], [9.425, 8.37, 3.5], [4.005, 9.34, 9.068], [7.705, 4.591, 10.822], [10.342, 8.182, 0.142], [1.917, 9.935, 1.626], [13.804, 10.711, 6.278], [2.829, 3.291, 7.834], [9.181, 13.531, 12.099], [2.351, 4.767, 0.667], [6.258, 13.385, 3.425], [1.319, 5.983, 4.849], [1.464, 6.128, 9.944], [6.553, 5.706, 0.263], [7.352, 1.387, 8.943]], "Se": [[5.003, 10.901, 13.806], [6.452, 1.141, 5.133], [8.542, 9.587, 1.348], [1.558, 0.002, 10.977], [13.277, 2.102, 3.289], [2.213, 3.629, 10.352], [9.383, 10.895, 12.295], [12.893, 11.26, 14.153], [7.697, 3.819, 1.756], [0.787, 2.768, 14.016], [13.464, 10.712, 10.293], [11.67, 13.831, 11.323], [5.265, 1.605, 10.66], [8.549, 2.422, 12.121], [2.364, 11.375, 8.649], [10.995, 12.836, 2.551], [5.164, 8.463, 5.303], [4.802, 7.145, 11.92]]}}, "run_times": ["melt and quench on a learned NEP in LAMMPS, and an anneal on PET-MAD-S 1.6, 6 runs (99 to 101 atoms): 1,180 to 1,741 s each on 4 vCPUs (AMD EPYC).", "r²SCAN+rVV10 relaxation in VASP, 6 runs (99 to 101 atoms): 546 to 2,107 s each on 16 vCPUs (AMD EPYC).", "r²SCAN response to a field in VASP, 3 runs (99 to 101 atoms): 2,038 to 9,328 s each on 16 vCPUs (AMD EPYC, Intel Xeon).", "r²SCAN+rVV10 force constants in VASP, with no result: 247 s on 16 vCPUs (AMD EPYC).", "r²SCAN+rVV10 elastic constants in VASP, with no result: 228 s on 16 vCPUs (AMD EPYC).", "HSE06 levels in VASP, 4 runs (99 to 101 atoms): 142 to 198 s each on 16 vCPUs (AMD EPYC).", "r²SCAN optical spectrum in VASP, 4 runs (99 to 101 atoms): 413 to 1,101 s each on 16 vCPUs (AMD EPYC, Intel Xeon).", "r²SCAN+rVV10 elastic constants in VASP, 5 runs (99 to 101 atoms): 720 to 1,251 s each on 16 vCPUs (AMD EPYC, Intel Xeon).", "r²SCAN response to a field in VASP, with no result: 101 s on 16 vCPUs (AMD EPYC).", "r²SCAN+rVV10 force constants in VASP (101 atoms): 829 s on 16 vCPUs (AMD EPYC)."]}